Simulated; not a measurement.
{"formula": "YRh12B6", "space_group": "R-3m", "property": "electric field gradients and quadrupole couplings", "method": {"name": "r²SCAN", "program": "dft", "known_error": "In our tests on 74 crystals, 83 quadrupole couplings of various elements lay typically 10% from the measured ones, and within 25% four times in five, though small ones can be far off."}, "notes": ["The gradients are for atoms at rest. Vzz is the tensor's principal value of largest size. A coupling is the size of eQVzz/h, for the isotope's tabulated quadrupole moment Q (Stone, IAEA, INDC(NDS)-0833, 2021). A site's number counts its element's sites in the structure's order."], "caution": "Some of these results are doubtful; see the notes after them.", "values": {"sites": {"Y": {"Vzz_1e21_V_per_m2": -5.47, "asymmetry": 0.0}, "Rh1": {"Vzz_1e21_V_per_m2": -7.69, "asymmetry": 0.93}, "Rh2": {"Vzz_1e21_V_per_m2": 4.14, "asymmetry": 0.36}, "B": {"Vzz_1e21_V_per_m2": 0.62, "asymmetry": 0.79, "Vzz_axis": "at 66° to its shortest bond (to Rh)", "isotope": "11B", "quadrupole_coupling_size_MHz": 0.605, "highest_NQR_line_MHz": 0.332}}}, "structure": {"cell": {"a": 10.152, "c": 7.956}, "sites": [["Y", "3a", 0, 0, 0], ["Rh", "18g", 0.3663, 0, 0.5], ["Rh", "18h", 0.0878, 0.9122, 0.3614], ["B", "18h", 0.1459, 0.8541, 0.6208]], "relaxed_in": "r²SCAN", "starting_structure": "a calculated one from the Alexandria database"}, "ground_state": {"method": "r²SCAN", "program": "dft", "energy_above_hull_meV_per_atom": 56, "magnetic_order": "none"}, "notes_on_the_results": {"notes": ["By Löwdin's projections, B's p orbital along the axis of Vzz holds 0.81 electrons, and the two across it 0.87 each on average. These counts move charge from anions to cations, so they compare only between sites with like neighbours, and to about 0.03 electron. In our tests an imbalance of under 0.2 electron followed the gradient poorly.", "At Y, Rh1 and Rh2, a coarser mesh of k-points may change the gradient by up to a quarter, or by 0.04 × 10²¹ V/m² where it is small.", "Where the asymmetry is near 1, Vzz's sign and axis say little."]}, "run_times": {"this_property": ["r²SCAN single point with electric field gradients, 2 runs (19 atoms): 11 s (448 k-points) and 18 s (800 k-points) on 16 vCPUs (Intel Xeon).", "r²SCAN single point (19 atoms, 448 k-points): 20 s on 16 vCPUs (Intel Xeon).", "Together these used 13 vCPU-minutes."]}}